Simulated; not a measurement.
{"formula": "AgAuO2", "space_group": "P2_1/c", "property": "point defect", "of": {"defect": "F on O's site"}, "method": {"name": "HSE06 supercell at one k-point, with the atoms held where r²SCAN left them after a search in PBEsol, and corrected for its size", "program": "VASP 6.6.1, with our DFT code for the band gap and the permittivities, and pydefect 0.10.1 for the correction"}, "notes": ["Charges from +1 to −1 were calculated, in a supercell of 64 atoms whose images lie 10.3 Å apart. There, at one mean-value k-point, away from Γ, VASP relaxed twelve defect structures with PBEsol, and then, with r²SCAN, the best at each charge that the defect held. A relaxation stops, often at its first step in the second functional, once it is predicted to gain under 4 meV more in the first or 8 meV in the second, and that gain is counted. One that runs out of steps may have up to 50 meV left. The size correction (after Kumagai and Oba) uses a static permittivity of 8.6 to 17.8 by axis.", "Only the nearest neighbours are listed, so longer bonds may be left out.", "The remaining notes are on the crystal's structure and ground state.", "r²SCAN puts Cu's and Ag's filled d levels too high, so such a compound's gap is typically 0.8 to 1.5 eV too narrow, and can close."], "caution": "Some of these results are doubtful; see the notes after them.", "values": {"host_band_gap_eV": 1.81, "stable_charges": [1, 0, -1], "transition_levels": [{"charges": "+1/0", "above_valence_band_eV": 1.11, "below_conduction_band_eV": 0.71}, {"charges": "0/-1", "above_valence_band_eV": 1.32, "below_conduction_band_eV": 0.49}]}, "structure": {"cell": {"a": 5.663, "b": 3.852, "c": 5.478, "beta": 104.6}, "sites": [["Ag", "2a", 0, 0, 0], ["Au", "2d", 0.5, 0, 0.5], ["O", "4e", 0.3021, 0.2062, 0.7202]], "relaxed_in": "r²SCAN", "starting_structure": "a calculated one from the Materials Project"}, "ground_state": {"method": "r²SCAN", "program": "our DFT code", "energy_above_hull_meV_per_atom": 0, "magnetic_order": "none"}, "notes_on_the_results": {"notes": ["VASP then ran HSE06 on four of the defect's structures and on the perfect cell, with the atoms held. Those are the states that were stable in r²SCAN or might become so, and the hybrid hasn't tested any other charge. The valence-band top is the perfect cell's highest level, moved by r²SCAN's step from its k-point to the true top, and the gap of 1.8 eV is HSE06's by our DFT code. These values leave out spin–orbit coupling, which widens the ground state's gap by 0.03 eV.", "As the Fermi level rises through the gap, the defect's charge goes from +1 to 0, then −1. (+1/0) lies 1.11 eV above the valence-band top and 0.71 eV below the conduction-band bottom. (0/−1) lies 1.32 eV above the valence-band top and 0.49 eV below the conduction-band bottom.", "Counting from the valence-band top, the study from r²SCAN's energies, in the same gap, has (+1/0) at 1.13 eV; (0/−1) at 1.27 eV.", "At a charge of +1, it has 2 Au at 2.09 Å and 1 Ag at 2.53 Å, where O had 2 Au at 2.01 Å and 1 Ag at 2.15 Å, and one Ag atom has moved 0.8 Å off its site. At a charge of 0, with one unpaired electron and 73% of the atoms' spin on one Au and one O, it has 2 Au at 2.05 to 2.30 Å and 1 Ag at 2.42 Å, where O had 2 Au at 2.01 Å and 1 Ag at 2.15 Å, and one Ag atom has moved 0.8 Å off its site. At a charge of −1, it has 1 Au at 2.06 Å and 3 Ag at 2.40 to 2.58 Å, where O had 2 Au at 2.01 Å and 2 Ag at 2.15 to 2.69 Å (of which 1 Au is now 2.90 Å away), and lies 1.0 Å off the site.", "At a charge of −1, HSE06 leaves a force of 0.8 eV/Å, net of any in the perfect cell, on an atom, so that state might gain up to some tenths of an eV by relaxing.", "The charge 0 is stable by only 0.10 eV, which is within this method's error, so it may not be stable at all.", "The remaining notes are on the crystal's structure and ground state.", "Only estimates put some other structures of this formula higher, so one may still be lower. They rest partly on a stored DFT result in VASP's r²SCAN, shifted by a fit to the scale of our DFT code's r²SCAN, and partly on a structure that a learned potential relaxed, and DFT didn't."], "on_the_method": {"known_error": "Twenty donors' levels were 0.13 eV from measured ones on average, but the eight deeper than 0.1 eV were 0.3 off and the worst 1.2."}}, "run_times": {"this_property": ["Our DFT code, r²SCAN single point (8 atoms, 90 k-points): 6 s on 4 vCPUs (AMD EPYC).", "Our DFT code, HSE06 single point with band energies (8 atoms, 147 k-points, bands at 3 k-points): 68 s on 16 vCPUs (AMD EPYC).", "Our DFT code, r²SCAN single point with band energies (8 atoms, 160 k-points, bands at 4 k-points): 8 s on 4 vCPUs (AMD EPYC).", "Our DFT code, r²SCAN DFPT Γ-point phonons, permittivity and Born charges with their ground state (8 atoms, 210 k-points, further k-points of its own for the field's response): 49 s on 16 vCPUs (AMD EPYC).", "pydefect, finite-size charge corrections, 16 runs: 2 to 3 s each on 4 vCPUs (AMD EPYC), summing to 40 s.", "Its runs, timed or not, include those on the perfect crystal, and the semilocal search for the defect's structures."]}}